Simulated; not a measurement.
{"formula": "CoNi4Cu", "space_group": "P4/mmm", "property": "plasma frequency and Fermi velocity", "method": {"name": "r²SCAN", "program": "The DFT code and BoltzTraP2 26.3.1", "known_error": "In our tests on 28 metals, its plasma frequencies missed the measured ones by 13% in the median and were mostly too high, most of all in the magnets Fe and FeSn, at 1.7 and 2.6 times the measured."}, "notes": ["BoltzTraP2 interpolated the bands from 304 irreducible k-points. The sums over the Fermi surface are at 300 K, without spin–orbit coupling. The plasma frequency is Drude's, unscreened. All electrons are taken to have one mean free path λ, which isn't calculated. Correlations that make electrons heavier are left out.", "These are the figures of the magnetic order that is given, and can change much with that order.", "The remaining notes are on the crystal's structure and ground state.", "r²SCAN puts the magnetic metals Cr, Fe and Co too low in energy beside many of their compounds, so one that has been made can seem unstable, most of all where that element is among its competing phases.", "r²SCAN can give a metal moments that are too large, or that the real one lacks, and can choose the wrong order."], "caution": "The crystal's structure or ground state is in some doubt; see the notes after the results.", "structure": {"cell": {"a": 2.461, "c": 10.556}, "sites": [["Co", "1a", 0, 0, 0], ["Ni", "2g", 0, 0, 0.3297], ["Ni", "2h", 0.5, 0.5, 0.1659], ["Cu", "1d", 0.5, 0.5, 0.5]], "relaxed_in": "r²SCAN", "starting_structure": "a calculated one from the Alexandria database"}, "values": {"plasma_frequency_eV": 6.48, "rms_fermi_velocity_1e5_m_per_s": 3.76, "resistivity_times_mean_free_path_1e-16_ohm_m2": 6.04, "lowest_plasma_frequency_eV": 6.39, "highest_plasma_frequency_eV": 6.52, "resistivity_times_mean_free_path_along_best_axis_1e-16_ohm_m2": 5.64, "resistivity_times_mean_free_path_along_worst_axis_1e-16_ohm_m2": 7.03, "spin_polarisation_of_current_percent": 46}, "ground_state": {"method": "r²SCAN", "program": "dft", "energy_above_hull_meV_per_atom": 37, "magnetic_order": "ferromagnetic", "kind_of_order_is_decided_in_this_method": false}, "notes_on_the_results": {"notes": ["The plasma frequency is 6.52 eV in the ab plane and 6.39 along c, with a root mean square of 6.48.", "The resistivity times λ is 5.64 × 10⁻¹⁶ Ω m² in the ab plane and 7.03 along c, with a harmonic mean of 6.04.", "The mean plasma frequency is 5.54 eV for the majority spin and 3.36 eV for the minority spin, which add in squares. In these sums the two spins have 0.15 and 1.06 states per eV and atom, with root-mean-square velocities of 9.07 and 2.08 × 10⁵ m/s. With one relaxation time, the current's spin polarisation is 46%, in favour of the majority spin.", "The remaining notes are on the crystal's structure and ground state.", "The magnetic order is undecided, since the lowest states are too close to rank with confidence."]}, "run_times": {"this_property": ["r²SCAN single point with band energies (6 atoms, 1,568 k-points, bands at 112 k-points, spin-polarised): 33 s on 4 vCPUs (AMD EPYC).", "r²SCAN single point with band energies, 2 runs (6 atoms, 1,568 k-points, spin-polarised): 13 s (bands at 304 k-points) and 16 s (bands at 320 k-points) on 16 vCPUs (AMD EPYC).", "BoltzTraP2, band interpolation and Boltzmann transport, 2 runs (6 atoms, 20 bands): 34 s (112 irreducible k-points) and 34 s (304 irreducible k-points) on 4 vCPUs (AMD EPYC).", "Together these used 14 vCPU-minutes."]}}